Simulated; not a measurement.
{"formula": "Cu11Mg4O15", "space_group": "Pm", "property": "magnetic ground state among collinear orders", "method": {"name": "r²SCAN", "program": "dft", "known_error": "On insulators without a U in our tests, it told rightly whether a magnet has a net moment or is an antiferromagnet in 124 of 135, missed measured ordered moments by 0.4 μB on average, and gave an order to 9 of 22 that really have none. Its competing phases and elements may have used any of our builds. Put on one zero, their energies agreed within 0.13 meV per atom in nine of ten, but about one magnetic run in fifty ended in another state."}, "notes": ["The moments are spins alone, and a site's is that within a sphere whose radius is about 0.4 of its atom's shortest bond.", "A label such as Cu10 counts that element's sites, in the structure's order."], "caution": "Some of these results are doubtful; see the notes after them.", "values": {"magnetic_order": "antiferromagnetic", "kind_of_order_is_decided_in_this_method": true, "net_moment_μB_per_formula_unit": 0.0, "site_moments_μB": {"Cu10": [0.62, -0.62], "Cu11": [0.59, -0.59], "Cu3": [0.55, -0.55], "Cu8": [0.57, -0.57], "Cu2": [0.56, -0.56], "Cu7": [0.58, -0.58], "Cu1": [0.58, -0.58], "Cu6": [0.56, -0.56], "Cu4": [0.53, -0.53], "Cu9": [0.53, -0.53], "Cu12": [0.57, -0.57], "Cu5": [0.56, -0.56], "Cu20": [0.55, -0.55], "Cu15": [0.55, -0.55], "Cu21": [0.57, -0.57], "Cu16": [0.55, -0.55], "Cu22": [0.56, -0.56], "Cu17": [0.54, -0.54], "Cu19": [0.56, -0.56], "Cu14": [0.53, -0.53], "Cu18": [0.58, -0.58], "Cu13": [0.54, -0.54], "O1": [0.14, -0.14], "O4": [0.15, -0.15], "O3": [0.15, -0.15], "O5": [0.14, -0.14], "O2": [0.15, -0.15], "O26": [0.14, -0.14], "O13": [0.06, -0.06], "O8": [0.06, -0.06], "O14": [0.07, -0.07], "O9": [0.1, -0.1], "O12": [0.15, -0.15], "O7": [0.06, -0.06], "O15": [0.07, -0.07], "O11": [0.15, -0.15], "O6": [0.06, -0.06], "O19": [0.06, -0.06], "O24": [0.06, -0.06], "O17": [0.05, -0.05], "O22": [0.05, -0.05], "O20": [0.06, -0.06], "O25": [0.05, -0.05], "O18": [0.06, -0.06], "O23": [0.05, -0.05], "O16": [0.06, -0.06], "O21": [0.05, -0.05]}, "list_of_orders": [{"order": "spins opposed in half of the Cu–Cu pairs at 2.79 Å, 31% at 3.09 Å, none at 3.13 Å, none at 3.17 Å, 2/3 at 3.20 Å, all at 3.98 Å and all at 4.06 Å", "energy_meV_per_magnetic_atom": -86}, {"order": "spins opposed in half of the Cu–Cu pairs at 2.79 Å, 31% at 3.09 Å, none at 3.13 Å, none at 3.17 Å, 1/3 at 3.20 Å, all at 3.98 Å and all at 4.06 Å", "energy_meV_per_magnetic_atom": -86}, {"order": "spins opposed in half of the Cu–Cu pairs at 2.79 Å, 31% at 3.09 Å, none at 3.13 Å, none at 3.17 Å, 1/3 at 3.20 Å, all at 3.98 Å and half at 4.06 Å", "energy_meV_per_magnetic_atom": -86}, {"order": "spins opposed in half of the Cu–Cu pairs at 2.79 Å, 31% at 3.09 Å, none at 3.13 Å, 1/4 at 3.17 Å, none at 3.20 Å, all at 3.98 Å and half at 4.06 Å", "energy_meV_per_magnetic_atom": -86}, {"order": "the ground state's order (spins opposed in half of the Cu–Cu pairs at 2.79 Å, 46% at 3.09 Å, 2/5 at 3.13 Å, 5/8 at 3.17 Å, none at 3.20 Å, all at 3.98 Å and half at 4.06 Å)", "energy_meV_per_magnetic_atom": -83}, {"order": "parallel spins (0.2 to 0.6 μB on only 10/11 of the Cu)", "energy_meV_per_magnetic_atom": 0}]}, "structure": {"cell": {"a": 9.413, "b": 3.981, "c": 16.007, "beta": 91.66}, "sites": [["Cu", "1a", 0, 0, 0], ["Cu", "1a", 0.0023, 0, 0.6039], ["Cu", "1a", 0.0082, 0, 0.2001], ["Cu", "1a", 0.0134, 0, 0.8001], ["Cu", "1a", 0.32, 0, 0.4082], ["Cu", "1a", 0.3266, 0, 0.0087], ["Cu", "1a", 0.33, 0, 0.6044], ["Cu", "1a", 0.3328, 0, 0.2077], ["Cu", "1a", 0.3382, 0, 0.8069], ["Cu", "1a", 0.6646, 0, 0.3627], ["Cu", "1a", 0.6706, 0, 0.9617], ["Cu", "1a", 0.994, 0, 0.4007], ["Cu", "1b", 0.4953, 0.5, 0.4744], ["Cu", "1b", 0.5017, 0.5, 0.0748], ["Cu", "1b", 0.5047, 0.5, 0.6724], ["Cu", "1b", 0.5064, 0.5, 0.2737], ["Cu", "1b", 0.5117, 0.5, 0.8732], ["Cu", "1b", 0.8233, 0.5, 0.4689], ["Cu", "1b", 0.8301, 0.5, 0.0691], ["Cu", "1b", 0.832, 0.5, 0.6699], ["Cu", "1b", 0.835, 0.5, 0.2685], ["Cu", "1b", 0.841, 0.5, 0.8686], ["Mg", "1a", 0.6612, 0, 0.5625], ["Mg", "1a", 0.6685, 0, 0.1624], ["Mg", "1a", 0.6749, 0, 0.7618], ["Mg", "1b", 0.1606, 0.5, 0.5136], ["Mg", "1b", 0.1641, 0.5, 0.3135], ["Mg", "1b", 0.1673, 0.5, 0.1131], ["Mg", "1b", 0.1705, 0.5, 0.9134], ["Mg", "1b", 0.1721, 0.5, 0.7129], ["O", "1a", 0.1591, 0, 0.333], ["O", "1a", 0.162, 0, 0.5332], ["O", "1a", 0.1662, 0, 0.9332], ["O", "1a", 0.1715, 0, 0.1323], ["O", "1a", 0.1767, 0, 0.7321], ["O", "1a", 0.4962, 0, 0.4708], ["O", "1a", 0.5019, 0, 0.0723], ["O", "1a", 0.5147, 0, 0.6627], ["O", "1a", 0.5227, 0, 0.2636], ["O", "1a", 0.5264, 0, 0.8631], ["O", "1a", 0.8109, 0, 0.4558], ["O", "1a", 0.8168, 0, 0.0547], ["O", "1a", 0.821, 0, 0.6577], ["O", "1a", 0.8308, 0, 0.2539], ["O", "1a", 0.8359, 0, 0.854], ["O", "1b", 0.0049, 0.5, 0.4139], ["O", "1b", 0.0112, 0.5, 0.0134], ["O", "1b", 0.013, 0.5, 0.6149], ["O", "1b", 0.0155, 0.5, 0.2119], ["O", "1b", 0.0216, 0.5, 0.8123], ["O", "1b", 0.3114, 0.5, 0.4177], ["O", "1b", 0.3183, 0.5, 0.0177], ["O", "1b", 0.3198, 0.5, 0.6166], ["O", "1b", 0.3209, 0.5, 0.22], ["O", "1b", 0.3272, 0.5, 0.8188], ["O", "1b", 0.6659, 0.5, 0.5418], ["O", "1b", 0.6723, 0.5, 0.142], ["O", "1b", 0.6727, 0.5, 0.742], ["O", "1b", 0.6756, 0.5, 0.342], ["O", "1b", 0.6806, 0.5, 0.9412]], "relaxed_in": "r²SCAN", "starting_structure": "a calculated one from the Materials Project"}, "ground_state": {"method": "r²SCAN", "program": "dft", "energy_above_hull_meV_per_atom": 51}, "notes_on_the_results": {"notes": ["By their coarse meshes of k-points, the list's energies can be several meV off.", "The crystal's relaxation began in space group Pmm2 with 60 atoms in the primitive cell, and didn't keep that symmetry.", "Spins are opposed in half of the Cu16–Cu8 pairs at 2.77 Å and in half of the Cu17–Cu9 pairs at 2.77 Å. The pairs that O bridges at over 140° are Cu–O–Cu at 3.93 to 4.39 Å (156 to 178°), 77% opposed.", "This is the lowest state found from 54 collinear starts. The list's distances and energies, per Cu, are from rougher runs with fewer k-points, on the structure to which parallel spins first relaxed. With the two compared states relaxed and with the full k-points, this state lies 93 meV per Cu below parallel spins. The order that is lowest in the list has no final run to set against this one, so the pattern of the opposed spins is in doubt. The list leaves out further states, from −86 up. In the list, the state at 0 is a metal.", "Parallel spins gain 7.0 meV per Cu when they are relaxed from the opposed order's symmetrised structure and larger moments. That shifts atoms by up to 0.20 Å, and the gain includes any tilts or other moves that come with it. The comparison of the orders is with that state.", "Without a U, the gap in r²SCAN of a compound with moments on an open d shell can be several times too narrow."]}}